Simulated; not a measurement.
{"formula": "PtAgAu", "space_group": "P3m1", "property": "electric field gradients and quadrupole couplings", "method": {"name": "r²SCAN", "program": "dft", "known_error": "These runs use's own PAW data, which differ from the ground state's."}, "notes": ["The gradients are for atoms at rest. Vzz is the tensor's principal value of largest size. A coupling is the size of eQVzz/h, for the isotope's tabulated quadrupole moment Q (Stone, IAEA, INDC(NDS)-0833, 2021).", "Spin–orbit coupling is left out, which can move the gradients at and beside Pt and Au. In our tests it moved some heavy elements' by next to nothing, and Bi's in Bi₂Se₃ by over half.", "We haven't compared a gradient at Pt with measurement, so the known error doesn't cover it."], "caution": "Some of these results are doubtful; see the notes after them.", "structure": {"cell": {"a": 2.829, "c": 7.138}, "sites": [["Pt", "1a", 0, 0, 0], ["Ag", "1b", "1/3", "2/3", 0.3274], ["Au", "1c", "2/3", "1/3", 0.6637]], "relaxed_in": "r²SCAN", "starting_structure": "a calculated one from the Alexandria database"}, "values": {"sites": {"Pt": {"Vzz_1e21_V_per_m2": -2.6, "asymmetry": 0.0}, "Ag": {"Vzz_1e21_V_per_m2": -4.43, "asymmetry": 0.0}, "Au": {"Vzz_1e21_V_per_m2": 1.26, "asymmetry": 0.0, "Vzz_axis": "along c", "isotope": "197Au", "quadrupole_coupling_size_MHz": 16.6, "highest_NQR_line_MHz": 8.3}}}, "ground_state": {"method": "r²SCAN", "program": "dft", "energy_above_hull_meV_per_atom": 20, "magnetic_order": "none"}, "notes_on_the_results": {"notes": ["By Löwdin's projections in the DFT code, Au's d orbitals hold 9.76 electrons, and dxy + dx²−y² − (dxz + dyz)/2 − dz² is −0.01, with z along the axis of Vzz. These counts move charge from anions to cations, so they compare only between sites with like neighbours, and to about 0.03 electron. A positive imbalance makes Vzz more positive, but uneven p orbitals, which aren't counted, often outweigh it.", "The gradient at Pt is what is left of large parts that cancel.", "The gradient at Au is less sure than the known error says. Those of linear gold(I) were 11 to 38% too small, and those of square-planar gold(III) up to 1.9 mm/s off, most of all where the measured one is near zero.", "At Pt and Ag, a coarser mesh of k-points may change the gradient by up to a quarter, or by 0.04 × 10²¹ V/m² where it is small."]}, "run_times": {"this_property": ["r²SCAN single point with electric field gradients (3 atoms, 19,773 k-points): 73 s on 4 vCPUs (Intel Xeon).", "r²SCAN single point with electric field gradients on a coarser k-mesh as a check (3 atoms, 9,000 k-points): 70 s on 4 vCPUs (Intel Xeon).", "r²SCAN single point (3 atoms, 4,608 k-points): 25 s on 4 vCPUs (AMD EPYC).", "Together these used 11 vCPU-minutes."]}}